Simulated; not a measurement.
{"formula": "Mg2Pd3Si", "space_group": "R-3m", "property": "orbital make-up of the electronic states", "method": {"name": "r²SCAN, with Löwdin's projections of the states", "program": "our DFT code", "known_error": "In our tests on 61 crystals, our DFT code and VASP agreed within 0.05 eV on a centre and 1 point on a share nine times in ten, but another choice of orbitals often changes a share by 10 to 60% of itself, and typically moves a centre by 0.1 eV, or by 0.3 for an early metal's d and 0.7 for a metal's p."}, "notes": ["Our DFT code projects the states on free atoms' orbitals, made orthogonal by Löwdin's method, and our own script averages over energy, so counts and shares are approximate.", "A shell's centre is the mean energy of the middle 80% of its filled states, over all its element's atoms, and its marks are the means around their 10% and 90% points. Its count includes its share of the bonds, so a formally empty shell has one too.", "Energies are from the Fermi level, and states are counted down to −12 eV, or −17 for Si 3p. A shell may have gaps between its marks, so its centre is a mean and needn't be a level. Weight in a distant band can pull a mark far out, and the centre too.", "Densities of states are of both spins, and are converged to about 5%, except beside narrow peaks and in dips. Those at the Fermi level are averaged over about 0.1 eV, so beside a steep edge they take in its tail."], "caution": "Some of these results are doubtful; see the notes after them.", "structure": {"cell": {"a": 5.427, "c": 11.268}, "sites": [["Mg", "6c", 0, 0, 0.3723], ["Pd", "9d", 0.5, 0, 0.5], ["Si", "3a", 0, 0, 0]], "relaxed_in": "r²SCAN", "starting_structure": "a calculated one from the Alexandria database"}, "values": {"filled_shells": {"Pd 4d": {"electrons_per_atom": 9.4, "centre_eV": -3.57, "lower_mark_eV": -5.4, "upper_mark_eV": -1.9}, "Si 3p": {"electrons_per_atom": 3.1, "centre_eV": -3.98, "lower_mark_eV": -6.3, "upper_mark_eV": -0.6}}, "states_at_the_fermi_level_per_eV_per_atom": 0.18, "mean_states_per_eV_per_atom_in_ranges_from_the_fermi_level": {"−1.5 to 0 eV": 0.37, "−0.3 to 0 eV": 0.18, "0 to 0.3 eV": 0.19, "0 to 1.5 eV": 0.3}, "shares_at_the_fermi_level_percent": {"Pd 4d": 33, "Si 3p": 27, "the rest": 40}, "states_at_the_fermi_level_per_eV_per_atom_of_its_element": {"Pd 4d": 0.12, "Si 3p": 0.29}}, "ground_state": {"method": "r²SCAN", "program": "our DFT code", "energy_above_hull_meV_per_atom": 8, "magnetic_order": "none"}, "notes_on_the_results": {"notes": ["Within 1.5 eV of the Fermi level the density of states, per eV and atom and averaged over about 0.1 eV, is highest (0.46) at −1.15 eV. Within 1.5 eV of the Fermi level it is lowest (0.14) at −0.05 eV.", "The rest of the states lies in shells that aren't named, such as most elements' outer s, or in no orbital, as between the atoms. At the Fermi level it is so large that the named shells are a poor description. Most metals' empty p shells aren't projected on, so their neighbours' counts and shares take in part of that weight."]}, "run_times": {"this_property": ["Our DFT code, r²SCAN single point with density of states (6 atoms, 8×8×8 k-mesh, 15×15×15 k-mesh for the density of states): 30 s on 4 vCPUs (AMD EPYC)."]}}